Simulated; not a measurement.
{"material": "amorphous Hf₅₇Al₂₈Si₁₅ oxide", "family": "amorphous high-κ oxides", "design": {"base": "Hf", "second": "Al", "second_percent": 28, "third": "Si", "third_percent": 15, "fourth": null, "fourth_percent": 0, "nitrogen": 0}, "nominal_atomic_percent": {"Al": 9.79, "Hf": 19.93, "O": 65.03, "Si": 5.24}, "method": "One cell of this glass, which learned potentials quenched from the melt and DFT then relaxed. One cell's values scatter about the glass's. Springs kept the hot anions from pairing. So fast a quench leaves more disorder than a real glass has, and the composition may really crystallise or unmix. VASP then calculated the cells in r²SCAN+rVV10 at one k-point, without spin. A cell counts as relaxed if no force is over 0.15 eV/Å. A learned potential proposes how the ions follow a strain or a field, and directions in which it slides are pinned. That can leave one cell's modulus a fifth too high. The moduli are Voigt's averages, an upper bound. Neighbours are counted within 1.32 times the cation's usual distance to its three nearest anions, and their means are over the cations. The mean bond length averages each kind of bond's median. The formation energy is from the elements' crystals and molecules, whose runs had their own cutoff and k-meshes, with no correction. The electrons' responses are plain r²SCAN's. The spectrum is of independent electrons on a finer mesh, with the empty bands raised by HSE06's shift. Tauc's line is fitted where α is 30,000 to 200,000 per cm, and no gap is given where it ends well below the cells' lowest transitions. The index is at 633 nm, from ε∞ in a finite field, with that spectrum's dispersion.", "check_against_measurements": {"summary": "Against measurements on dense films and bulk glasses of oxides and oxynitrides, this method's mean error, and its root-mean-square error in a change, were: density 1% low and 5% (45 cases); Young's modulus 18% low and 21% (29 cases); index 1% high and 3% (34 cases); dielectric constant κ 3% low and 37% (76 cases); Tauc gap 13% low and 23% (31 cases, and 1 with no value). Over amorphous materials of all sorts, they were 1% high and 2% for 50 bond lengths, and 1% high and 13% for 53 coordination numbers. No formation energy or thermal conductivity was compared.", "properties": {"density": {"bar": "met", "least_change_taken_as_resolved": "12%"}, "Young's modulus": {"bar": "missed, with an error in a change of 21% (23% among films), against a bar of 11% and 64% for predicting no change", "least_change_taken_as_resolved": "26%"}, "refractive index": {"bar": "missed, with an error in a change of 4.1% among films, against a bar of 3.5% and 19% for predicting no change", "least_change_taken_as_resolved": "7%"}, "dielectric constant κ": {"bar": "missed, with an error in a change of 37% (45% among films), against a bar of 15% and 90% for predicting no change", "least_change_taken_as_resolved": "57%"}, "Tauc gap": {"bar": "missed, with an error in a change of 23%, against a bar of 9% and 39% for predicting no change", "least_change_taken_as_resolved": "26%"}, "mean bond length": {"bar": "missed, with an error in a change of 2.7% among films, against a bar of 2% and 22% for predicting no change", "least_change_taken_as_resolved": "4%"}, "mean coordination number": {"bar": "missed, with an error in a change of 13% (15% among films), against a bar of 10% and 69% for predicting no change", "least_change_taken_as_resolved": "17%"}}}, "atoms_in_the_cell": {"Al": 10, "Hf": 20, "O": 65, "Si": 5}, "density_g_per_cm3": 6.469, "youngs_modulus_gpa": 105.185, "mean_coordination": 5.2, "mean_bond_length_angstrom": 1.974, "formation_energy_ev_per_atom": -3.435, "static_dielectric_constant": 11.53, "refractive_index": 1.853, "tauc_gap_ev": 5.777, "bulk_modulus_gpa": 84.636, "shear_modulus_gpa": 40.679, "electronic_dielectric_constant": 3.354, "hse06_gap_between_levels_at_gamma_ev": 5.434, "failures": [], "structure_from_the_learned_potential": {"cubic_cell_side_angstrom": 10.882, "positions_angstrom": {"Al": [[5.25, 4.967, 6.406], [3.968, 7.689, 6.809], [1.134, 1.288, 4.397], [6.766, 3.75, 0.061], [3.302, 10.057, 4.008], [0.777, 7.786, 6.811], [6.777, 7.899, 5.441], [2.064, 5.206, 6.438], [6.437, 0.921, 10.754], [0.357, 4.125, 3.786]], "Hf": [[4.587, 7.252, 3.415], [6.702, 6.206, 8.729], [1.043, 5.817, 9.585], [8.975, 1.894, 2.244], [3.557, 2.609, 10.486], [3.553, 2.037, 6.745], [6.729, 10.455, 3.136], [9.181, 5.661, 6.489], [9.299, 2.484, 5.453], [4.102, 5.888, 0.521], [9.27, 5.17, 0.685], [5.663, 10.453, 6.152], [1.597, 8.049, 2.217], [0.664, 0.199, 10.583], [7.014, 2.574, 7.764], [3.227, 8.769, 10.417], [9.499, 8.032, 9.265], [3.413, 4.162, 3.952], [9.495, 9.68, 1.762], [9.962, 10.869, 7.275]], "O": [[6.11, 3.359, 5.766], [7.366, 6.458, 6.217], [8.787, 0.099, 3.26], [6.739, 7.37, 3.773], [10.524, 0.689, 8.947], [10.468, 6.976, 5.89], [1.813, 10.829, 3.571], [0.966, 9.568, 6.798], [10.221, 6.602, 10.547], [10.189, 0.725, 1.181], [4.746, 1.125, 0.031], [6.187, 4.377, 7.942], [2.373, 6.975, 6.522], [7.872, 2.708, 3.933], [9.962, 9.386, 10.728], [5.291, 6.45, 10.004], [3.672, 5.628, 2.587], [9.253, 9.118, 7.608], [1.902, 9.955, 9.307], [3.57, 4.167, 6.322], [7.559, 8.915, 1.893], [1.709, 9.506, 0.825], [5.006, 6.454, 7.412], [1.851, 3.71, 2.547], [7.227, 10.666, 9.714], [8.511, 6.49, 1.935], [1.621, 4.967, 4.749], [4.725, 5.69, 4.787], [2.233, 0.813, 7.464], [5.064, 9.287, 10.04], [7.173, 9.594, 5.043], [7.149, 0.889, 1.53], [6.143, 0.984, 4.527], [8.661, 3.611, 7.043], [5.803, 6.757, 1.688], [0.483, 7.517, 8.523], [10.641, 2.323, 3.638], [6.262, 9.242, 7.64], [2.459, 2.363, 4.93], [2.735, 6.907, 9.912], [8.144, 3.398, 1.176], [1.066, 4.915, 7.833], [5.072, 3.98, 0.401], [7.419, 8.045, 9.587], [4.878, 9.697, 3.149], [7.616, 5.13, 10.308], [2.537, 4.498, 0.132], [3.585, 7.848, 1.321], [3.837, 10.867, 5.503], [3.517, 9.172, 7.634], [10.802, 1.133, 5.772], [10.644, 8.541, 2.745], [6.948, 2.395, 9.799], [4.999, 8.289, 5.483], [5.086, 3.114, 3.393], [9.991, 4.331, 5.064], [8.296, 1.128, 6.77], [3.63, 2.799, 8.577], [0.181, 4.28, 10.835], [1.869, 1.662, 0.001], [8.845, 6.251, 8.339], [1.347, 6.238, 1.442], [10.518, 4.584, 2.249], [5.467, 1.268, 7.251], [2.795, 8.29, 3.842]], "Si": [[2.212, 10.125, 7.712], [1.192, 4.581, 1.289], [7.207, 7.315, 2.217], [6.468, 9.338, 9.253], [6.257, 2.604, 4.333]]}}, "structure_relaxed_by_dft": {"cubic_cell_side_angstrom": 10.882, "positions_angstrom": {"Al": [[5.248, 4.965, 6.412], [3.971, 7.691, 6.804], [1.14, 1.296, 4.399], [6.753, 3.752, 0.072], [3.295, 10.066, 3.998], [0.779, 7.79, 6.827], [6.785, 7.894, 5.438], [2.056, 5.21, 6.44], [6.438, 0.922, 10.754], [0.367, 4.126, 3.786]], "Hf": [[4.587, 7.267, 3.417], [6.702, 6.209, 8.734], [1.039, 5.822, 9.599], [8.991, 1.901, 2.254], [3.553, 2.608, 10.497], [3.576, 2.046, 6.742], [6.726, 10.457, 3.123], [9.186, 5.65, 6.492], [9.306, 2.482, 5.462], [4.089, 5.894, 0.523], [9.262, 5.156, 0.679], [5.653, 10.438, 6.137], [1.602, 8.044, 2.212], [0.656, 0.187, 10.581], [7.009, 2.56, 7.767], [3.234, 8.783, 10.429], [9.499, 8.035, 9.268], [3.421, 4.174, 3.951], [9.503, 9.683, 1.778], [9.964, 10.853, 7.254]], "O": [[6.075, 3.337, 5.777], [7.373, 6.448, 6.205], [8.78, 0.109, 3.264], [6.731, 7.351, 3.777], [10.523, 0.658, 8.936], [10.479, 6.968, 5.909], [1.814, 10.844, 3.555], [0.962, 9.573, 6.814], [10.207, 6.589, 10.54], [10.195, 0.722, 1.189], [4.744, 1.123, 0.048], [6.198, 4.377, 7.936], [2.374, 6.978, 6.535], [7.871, 2.711, 3.948], [9.963, 9.373, 10.741], [5.283, 6.463, 10.006], [3.666, 5.645, 2.586], [9.253, 9.103, 7.602], [1.925, 9.965, 9.309], [3.561, 4.179, 6.336], [7.573, 8.902, 1.912], [1.695, 9.501, 0.82], [5.017, 6.462, 7.406], [1.859, 3.714, 2.544], [7.232, 10.682, 9.698], [8.509, 6.464, 1.951], [1.624, 4.978, 4.747], [4.72, 5.686, 4.791], [2.244, 0.829, 7.453], [5.072, 9.301, 10.04], [7.173, 9.587, 5.027], [7.155, 0.878, 1.528], [6.135, 0.979, 4.514], [8.652, 3.612, 7.04], [5.797, 6.763, 1.682], [0.49, 7.53, 8.541], [10.645, 2.323, 3.634], [6.271, 9.23, 7.633], [2.457, 2.378, 4.931], [2.726, 6.924, 9.928], [8.132, 3.389, 1.181], [1.057, 4.922, 7.836], [5.057, 3.991, 0.401], [7.423, 8.05, 9.6], [4.875, 9.687, 3.157], [7.603, 5.129, 10.312], [2.526, 4.496, 0.118], [3.589, 7.865, 1.333], [3.831, 0.002, 5.486], [3.53, 9.193, 7.601], [10.819, 1.133, 5.769], [10.656, 8.541, 2.756], [6.934, 2.403, 9.805], [5.003, 8.286, 5.476], [5.089, 3.124, 3.382], [10.008, 4.326, 5.07], [8.302, 1.135, 6.763], [3.66, 2.797, 8.585], [0.169, 4.269, 10.827], [1.862, 1.659, 10.877], [8.842, 6.248, 8.342], [1.34, 6.237, 1.413], [10.518, 4.578, 2.246], [5.473, 1.249, 7.249], [2.787, 8.3, 3.846]], "Si": [[2.221, 10.143, 7.711], [1.185, 4.571, 1.282], [7.207, 7.3, 2.223], [6.475, 9.344, 9.247], [6.253, 2.601, 4.332]]}}, "run_times": ["melt and quench on the learned potential PET-MAD-S 1.6 (with VASP's single points, to correct its pressure), 6 runs (100 to 103 atoms): 6,459 to 8,254 s each on 4 vCPUs (AMD EPYC).", "r²SCAN+rVV10 relaxation in VASP, 6 runs (100 to 103 atoms): 406 to 1,111 s each on 16 vCPUs (AMD EPYC, Intel Xeon).", "r²SCAN response to a field in VASP, 4 runs (100 to 103 atoms): 1,271 to 2,251 s each on 16 vCPUs (AMD EPYC).", "r²SCAN+rVV10 force constants in VASP, 4 runs (100 to 103 atoms): 333 to 848 s each on 16 vCPUs (AMD EPYC).", "r²SCAN+rVV10 elastic constants in VASP, 6 runs (100 to 103 atoms): 738 to 1,164 s each on 16 vCPUs (AMD EPYC, Intel Xeon).", "HSE06 levels in VASP, 4 runs (100 to 103 atoms): 197 to 269 s each on 16 vCPUs (AMD EPYC, Intel Xeon).", "r²SCAN optical spectrum in VASP, 4 runs (100 to 103 atoms): 559 to 1,027 s each on 16 vCPUs (AMD EPYC)."]}